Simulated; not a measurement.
{"formula": "ScMg16Al12", "space_group": "I-43m", "property": "electric field gradients and quadrupole couplings", "method": {"name": "r²SCAN", "program": "dft", "known_error": "In our tests on 74 crystals, 83 quadrupole couplings of various elements lay typically 10% from the measured ones, and within 25% four times in five, though small ones can be far off."}, "notes": ["The gradients are for atoms at rest. Vzz is the tensor's principal value of largest size. A coupling is the size of eQVzz/h, for the isotope's tabulated quadrupole moment Q (Stone, IAEA, INDC(NDS)-0833, 2021). A site's number counts its element's sites in the structure's order."], "caution": "Some of these results are doubtful; see the notes after them.", "values": {"sites": {"Sc": {"Vzz_1e21_V_per_m2": 0.0}, "Mg1": {"Vzz_1e21_V_per_m2": -0.28, "asymmetry": 0.0, "isotope": "25Mg", "quadrupole_coupling_size_MHz": 1.35, "highest_NQR_line_MHz": 0.406}, "Mg2": {"Vzz_1e21_V_per_m2": 0.3, "asymmetry": 0.63, "isotope": "25Mg", "quadrupole_coupling_size_MHz": 1.44, "highest_NQR_line_MHz": 0.404}, "Al": {"Vzz_1e21_V_per_m2": -0.82, "asymmetry": 0.03, "Vzz_axis": "towards a neighbouring Mg", "isotope": "27Al", "quadrupole_coupling_size_MHz": 2.9, "highest_NQR_line_MHz": 0.87}}}, "structure": {"cell": {"a": 10.43}, "sites": [["Sc", "2a", 0, 0, 0], ["Mg", "8c", 0.1755, 0.1755, 0.1755], ["Mg", "24g", 0.1425, 0.1425, 0.4609], ["Al", "24g", 0.0899, 0.0899, 0.7244]], "relaxed_in": "r²SCAN", "starting_structure": "a calculated one from the Materials Project"}, "ground_state": {"method": "r²SCAN", "program": "dft", "energy_above_hull_meV_per_atom": 18, "magnetic_order": "none"}, "notes_on_the_results": {"notes": ["At Al, a coarser mesh of k-points changes the gradient by 6%.", "Among the atoms of Al, Vzz lies along 12 different directions.", "By Löwdin's projections, Al's p orbital along the axis of Vzz holds 1.11 electrons, and the two across it 0.97 each on average. These counts move charge from anions to cations, so they compare only between sites with like neighbours, and to about 0.03 electron. In our tests an imbalance of under 0.2 electron followed the gradient poorly.", "At Mg1 and Mg2, a coarser mesh of k-points may change the gradient by up to a quarter, or by 0.04 × 10²¹ V/m² where it is small.", "The remaining notes are on the crystal's structure and ground state.", "Learned potentials relaxed some other structures of this formula and put them higher, and DFT didn't calculate them, so one may still be lower."]}, "run_times": {"this_property": ["r²SCAN single point with electric field gradients (29 atoms, 6×6×6 k-mesh): 10 s on 16 vCPUs (AMD EPYC).", "r²SCAN single point with electric field gradients (29 atoms, 5×5×5 k-mesh): 51 s on 4 vCPUs (Intel Xeon).", "r²SCAN single point (29 atoms, 6×6×6 k-mesh): 21 s on 16 vCPUs (Intel Xeon).", "Together these used 12 vCPU-minutes."]}}